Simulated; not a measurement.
{"formula": "CdGa4As4S", "space_group": "R3m", "property": "point defect", "of": {"defect": "Si on Ga's site", "site": ["Ga", "3a", 0, 0, 0.4016]}, "method": {"name": "r²SCAN supercell at one k-point, searched from several starting structures in PBEsol, corrected for its size, and set against HSE06's band edges", "program": "VASP 6.6.1, with our DFT code for the band edges and the permittivity, and pydefect 0.10.1 for the correction", "known_error": "Twenty donors' levels were 0.15 eV from measured ones on average, but the seven deeper than 0.1 eV were 0.4 off and the worst 1.4; formation energies were 0.5 eV off for Schottky and Frenkel pairs, nearly all in halides, and a like calculation of neutral oxygen vacancies was 0.8 eV off."}, "notes": ["Only the nearest neighbours are listed, so longer bonds may be left out."], "caution": "Some of these results are doubtful; see the notes after them.", "structure": {"cell": {"a": 4.02, "c": 49.762}, "sites": [["Cd", "3a", 0, 0, 0], ["Ga", "3a", 0, 0, 0.1997], ["Ga", "3a", 0, 0, 0.4016], ["Ga", "3a", 0, 0, 0.5984], ["Ga", "3a", 0, 0, 0.8006], ["As", "3a", 0, 0, 0.0521], ["As", "3a", 0, 0, 0.2492], ["As", "3a", 0, 0, 0.4512], ["As", "3a", 0, 0, 0.8502], ["S", "3a", 0, 0, 0.6447]], "relaxed_in": "r²SCAN", "starting_structure": "a calculated one from the Materials Project"}, "values": {"host_band_gap_eV": 1.24, "stable_charges": [1, 0], "transition_levels": [{"charges": "+1/0", "above_valence_band_eV": 1.23, "below_conduction_band_eV": 0.01, "kind": "shallow donor"}], "formation_energy_with_fermi_level_at_valence_band_top_eV": {"+1": -0.56, "0": 0.67}, "formation_energy_with_fermi_level_in_mid_gap_eV": 0.06, "growth_for_these_energies": {"favours_the_defect": "most", "chemical_potentials_from_elements_at_0_K_eV": {"Si": 0.0, "Ga": -0.66}, "in_equilibrium_with": ["the phases into which the crystal would decompose, in its place", "solid CdS from the Materials Project", "solid SiAs (structure by analogy)"]}}, "ground_state": {"method": "r²SCAN", "program": "our DFT code", "energy_above_hull_meV_per_atom": 7, "magnetic_order": "none"}, "notes_on_the_results": {"notes": ["Charges from +1 to −1 were calculated, in a supercell of 70 atoms whose images lie 10.6 Å apart. There, at one mean-value k-point, away from Γ, VASP relaxed eleven defect structures with PBEsol, and then, with r²SCAN, the best at each charge that the defect held. A relaxation stops, often at its first step in the second functional, once it is predicted to gain under 4 meV more in the first or 8 meV in the second, and that gain is counted. One that runs out of steps may have up to 50 meV left. The size correction (after Kumagai and Oba) uses a static permittivity of 12.7 to 13.0 by axis. Of three sites it is on the one that is lowest at a charge of +1, by 0.30 and 0.35 eV in PBEsol. Its other charges were started only there, and on another site its levels may differ. Of the four sites that Ga has, only three were calculated.", "Aligned by the mean electrostatic potential, HSE06's valence-band top lies 0.17 eV below r²SCAN's, and its conduction-band bottom 0.22 eV above r²SCAN's, whose gap is 0.85 eV with the supercell's settings. Unless it is said below, a deep level stays put while those edges move, so its depth changes by that edge's shift.", "The level (+1/0) is shallow: no deeper state of its electron was found by a search that began in PBEsol, and a hydrogen-like model with a calculated band mass of 0.08 free-electron masses binds it by under 0.01 eV.", "At a charge of +1, it has 4 As at 2.39 Å, where Ga had 4 As at 2.46 Å.", "These energies put the crystal 7 meV per atom above its competing phases of other formulas, which is within the functional's error, so it is taken as level with them, which narrows the chemical potentials' range or fixes them.", "At a charge of −1 the extra electrons spread widely from each of the search's usual starting structures that settled in PBEsol, whose conduction band lies too low. So four distorted starting structures were relaxed again at a k-point where that band lies 0.49 eV higher. The lowest structure that kept those electrons localised was relaxed in r²SCAN at the usual k-point, and kept them there too.", "With the Fermi level at the valence-band top, the formation energy is 3.17 eV at a charge of −1. By these runs that charge is never stable, and in a larger cell the defect may not keep it.", "With the Fermi level less than 0.56 eV above the valence-band top its energy is below zero, so it would form until it had pushed the Fermi level back.", "The remaining notes are on the crystal's structure and ground state.", "At its size, the gap in r²SCAN is typically 20 to 40% too narrow, by our tests, and can be under half the real one."]}, "run_times": {"this_property": ["Our DFT code, r²SCAN single point (10 atoms, 49 k-points): 11 s on 4 vCPUs (AMD EPYC).", "Our DFT code, HSE06 single point (10 atoms, 100 k-points): 47 min on 16 vCPUs (AMD EPYC).", "Our DFT code, r²SCAN single point with band energies (10 atoms, 100 k-points, bands at 4 k-points): 13 s on 4 vCPUs (AMD EPYC).", "Our DFT code, r²SCAN DFPT Γ-point phonons, permittivity and Born charges with their ground state (10 atoms, 121 k-points, 484-point k-mesh for the density and further k-points of its own for the field's response): 3.7 min on 16 vCPUs (AMD EPYC).", "pydefect, finite-size charge corrections, 11 runs: 2 to 3 s each on 4 vCPUs, summing to 29 s.", "Its runs, timed or not, include those on the perfect crystal, and any on an element, but not those behind its hull of competing phases."]}}